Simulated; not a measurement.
{"formula": "Ti2MoFe", "space_group": "Pmma", "property": "magnetic ground state among collinear orders", "method": {"name": "r²SCAN", "program": "dft", "known_error": "On metals of V to Ni other than oxides and halides in our tests, it told rightly whether a magnet has a net moment or is an antiferromagnet in 82 of 96, made strong magnets' net moments 14% too large on average, and gave moments to 13 of 22 that have no magnetic order. Its competing phases and elements may have used any of our builds. Put on one zero, their energies agreed within 0.13 meV per atom in nine of ten, but about one magnetic run in fifty ended in another state."}, "notes": ["The moments are spins alone, and a site's is that within a sphere whose radius is about 0.4 of its atom's shortest bond.", "A label such as Ti1 counts that element's sites, in the structure's order.", "r²SCAN puts the magnetic metals Cr, Fe and Co too low in energy beside many of their compounds, so one that has been made can seem unstable, most of all where that element is among its competing phases.", "Plain r²SCAN's moments in the antiferromagnetic metals that we tested were about right where the measured ones are large, but 1 to 2 μB too high where those are about 2 μB or less. Plain r²SCAN also gives moments, small or large, to many metals that have no magnetic order."], "caution": "Some of these results are doubtful; see the notes after them.", "structure": {"cell": {"a": 4.302, "b": 3.092, "c": 8.805}, "sites": [["Ti", "2e", 0.25, 0, 0.1148], ["Ti", "2e", 0.25, 0, 0.6344], ["Mo", "2f", 0.25, 0.5, 0.3707], ["Fe", "2f", 0.25, 0.5, 0.8813]], "relaxed_in": "r²SCAN", "starting_structure": "a calculated one from the Alexandria database"}, "values": {"magnetic_order": "antiferromagnetic", "kind_of_order_is_decided_in_this_method": true, "net_moment_μB_per_formula_unit": 0.0, "site_moments_μB": {"Ti1": [0.72, -0.72], "Ti2": [0.28, -0.28], "Mo": [0.19, -0.19], "Fe": [1.99, -1.99]}, "list_of_orders": [{"order": "the ground state's order (spins opposed in all of the Fe–Ti1 pairs at 2.55 Å, all at 2.65 Å, none of the Fe–Fe pairs at 2.99 Å, none at 3.08 Å, none of the Fe–Ti1 pairs at 6.90 Å and all of the Fe–Fe pairs at 7.01 Å)", "energy_meV_per_magnetic_atom": -32}, {"order": "spins opposed in all of the Fe–Ti1 pairs at 2.55 Å, all at 2.65 Å, none of the Fe–Fe pairs at 2.99 Å, none at 3.08 Å, all of the Fe–Ti1 pairs at 6.90 Å and none of the Fe–Fe pairs at 7.01 Å (1.6 μB on Fe)", "energy_meV_per_magnetic_atom": 0}, {"order": "spins opposed in all of the Fe–Ti1 pairs at 2.55 Å, half at 2.65 Å, half of the Fe–Fe pairs at 2.99 Å, none at 3.08 Å, none of the Fe–Ti1 pairs at 6.90 Å and half of the Fe–Fe pairs at 7.01 Å (0.2 μB on Ti and 1.3 μB on Fe)", "energy_meV_per_magnetic_atom": 32}]}, "ground_state": {"method": "r²SCAN", "program": "dft", "energy_above_hull_meV_per_atom": 86}, "notes_on_the_results": {"notes": ["By their coarse meshes of k-points, the list's energies can be several meV off.", "Spins are parallel out to 6.87 Å, and opposed in all of the Fe–Fe pairs at 7.05 Å and in none at 7.46 Å. The spins form (001) layers 2.1 to 6.7 Å apart, two up and two down.", "This is the lowest state found from 27 collinear starts. The list's distances and energies, per Fe, are from rougher runs with fewer k-points, on the structure relaxed from parallel spins. With the two compared states relaxed and with the full k-points, this state lies 34 meV per Fe below the state that parallel spins led to. Some spins of a parallel start turned over by themselves, so there is no relaxed parallel state to compare with. The list leaves out further states, from +36 up."]}}